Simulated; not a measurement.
{"series": "Ions by the loss of CO from RuBrₙ(CO)4, in the gas", "what_changes": "the number of Br ligands, n", "about": "These values are gathered from the members' own records, and the series may have further members that aren't given here. A pair of members is compared in the methods that have both. The methods disagree on it if two put it in opposite orders, each by more than any stated margin, and it's otherwise too close to tell if one is within that margin. Signs are counted likewise. A percentage is null where the mean size is within the margin. Agreement between methods doesn't show that they're right.", "quantities": [{"quantity": "the threshold at 0 K of dissociative ionisation, in eV", "methods_and_checks": ["A threshold is the least energy that an electron has to bring for the parts at rest, with no barrier or resonance calculated, and a negative one means that the step gives out energy. Single points in PySCF, in a triple-zeta basis with diffuse functions (quadruple zeta for CCSD(T)), on ωB97X-D3(BJ) structures, with a shared spin–orbit shift and, unless the value is vertical, zero-point energy. A member may never have been made. Each ion has the lowest form that any start reached. Other isomers weren't searched for, and may lie lower. The check that follows covers only the members that are marked as within it. On 16 measured thresholds of dissociative ionisation (of halomethanes, three hydrides and three carbonyls), ωB97M-V is off by a mean of 0.25 eV (2.1%), which passes the limit of 3% that was set beforehand, as do its trends."], "members": [{"member": "e⁻ + Ru(CO)4 → Ru(CO)3⁺ + CO + 2 e⁻", "note": "ωB97M-V is 0.44 eV from CCSD(T) for this value, so the main value is unsure. CCSD(T) is unsure, since its triples move it by 0.66 eV for this value.", "ωB97M-V": 8.77, "PBE0-D3(BJ)": 9.29, "r²SCAN-D4": 9.58, "B2GP-PLYP-D3(BJ)": 9.61, "CCSD(T)": 9.2}, {"member": "e⁻ + RuBr(CO)4 → RuBr(CO)3⁺ + CO + 2 e⁻", "ωB97M-V": 8.94, "PBE0-D3(BJ)": 9.15, "r²SCAN-D4": 9.2, "B2GP-PLYP-D3(BJ)": 9.18}, {"member": "e⁻ + RuBr2(CO)4 → RuBr2(CO)3⁺ + CO + 2 e⁻", "ωB97M-V": 10.09, "PBE0-D3(BJ)": 10.08, "r²SCAN-D4": 10.14, "B2GP-PLYP-D3(BJ)": 10.23}], "agreement": {"margin": 0.05, "all methods": {"on_each_member's_sign": {"agree": 3, "disagree": 0}, "on_each_pair's_order": {"agree": 2, "disagree": 1}}, "PBE0-D3(BJ) against ωB97M-V": {"on_each_member's_sign": {"agree": 3, "disagree": 0}, "on_each_pair's_order": {"agree": 2, "disagree": 1}, "mean_difference": 0.24, "mean_absolute_difference_as_percent_of_the_mean_size": 2.7, "mean_absolute_difference_in_changes_between_members_as_percent_of_their_mean_size": 40.2}, "r²SCAN-D4 against ωB97M-V": {"on_each_member's_sign": {"agree": 3, "disagree": 0}, "on_each_pair's_order": {"agree": 2, "disagree": 1}, "mean_difference": 0.373, "mean_absolute_difference_as_percent_of_the_mean_size": 4.0, "mean_absolute_difference_in_changes_between_members_as_percent_of_their_mean_size": 57.6}, "B2GP-PLYP-D3(BJ) against ωB97M-V": {"on_each_member's_sign": {"agree": 3, "disagree": 0}, "on_each_pair's_order": {"agree": 2, "disagree": 1}, "mean_difference": 0.407, "mean_absolute_difference_as_percent_of_the_mean_size": 4.4, "mean_absolute_difference_in_changes_between_members_as_percent_of_their_mean_size": 53.0}}}, {"quantity": "the threshold at 0 K of dissociative attachment, with the electron on what remains, in eV", "methods_and_checks": ["A threshold is the least energy that an electron has to bring for the parts at rest, with no barrier or resonance calculated, and a negative one means that the step gives out energy. Single points in PySCF, in a triple-zeta basis with diffuse functions (quadruple zeta for CCSD(T)), on ωB97X-D3(BJ) structures, with a shared spin–orbit shift and, unless the value is vertical, zero-point energy. A member may never have been made. Each ion has the lowest form that any start reached. Other isomers weren't searched for, and may lie lower. Thresholds of attachment aren't checked against measurements."], "members": [{"member": "e⁻ + Ru(CO)4 → Ru(CO)3⁻ + CO", "ωB97M-V": 0.03, "PBE0-D3(BJ)": 0.01, "r²SCAN-D4": -0.11, "B2GP-PLYP-D3(BJ)": -0.17, "CCSD(T)": -0.12}, {"member": "e⁻ + RuBr(CO)4 → RuBr(CO)3⁻ + CO", "ωB97M-V": -1.67, "PBE0-D3(BJ)": -1.62, "r²SCAN-D4": -1.67, "B2GP-PLYP-D3(BJ)": -2.03}, {"member": "e⁻ + RuBr2(CO)4 → RuBr2(CO)3⁻ + CO", "ωB97M-V": -1.58, "PBE0-D3(BJ)": -1.6, "r²SCAN-D4": -1.69, "B2GP-PLYP-D3(BJ)": -1.66}], "agreement": {"margin": 0.05, "all methods": {"on_each_member's_sign": {"agree": 2, "disagree": 0, "too_close_to_tell": 1}, "on_each_pair's_order": {"agree": 2, "disagree": 0, "too_close_to_tell": 1}}, "PBE0-D3(BJ) against ωB97M-V": {"on_each_member's_sign": {"agree": 2, "disagree": 0, "too_close_to_tell": 1}, "on_each_pair's_order": {"agree": 2, "disagree": 0, "too_close_to_tell": 1}, "mean_difference": 0.00333, "mean_absolute_difference_as_percent_of_the_mean_size": 2.7, "mean_absolute_difference_in_changes_between_members_as_percent_of_their_mean_size": 4.1}, "r²SCAN-D4 against ωB97M-V": {"on_each_member's_sign": {"agree": 2, "disagree": 0, "too_close_to_tell": 1}, "on_each_pair's_order": {"agree": 2, "disagree": 0, "too_close_to_tell": 1}, "mean_difference": -0.0833, "mean_absolute_difference_as_percent_of_the_mean_size": 7.6, "mean_absolute_difference_in_changes_between_members_as_percent_of_their_mean_size": 8.2}, "B2GP-PLYP-D3(BJ) against ωB97M-V": {"on_each_member's_sign": {"agree": 2, "disagree": 0, "too_close_to_tell": 1}, "on_each_pair's_order": {"agree": 3, "disagree": 0}, "mean_difference": -0.213, "mean_absolute_difference_as_percent_of_the_mean_size": 19.5, "mean_absolute_difference_in_changes_between_members_as_percent_of_their_mean_size": 16.5}}}]}